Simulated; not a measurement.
{"formula": "Ru4RhGa5", "space_group": "P4/mmm", "property": "optical response and colour of a metal", "method": {"name": "r²SCAN", "program": "dft", "known_error": "In our tests on 21 metals, its reflectance near 633 nm missed the measured one by 4 percentage points in the median, but by 19 to 28 in copper, TiN and AuAl₂, and in an earlier test by 38 in VN."}, "notes": ["The spectrum is that of independent particles, without local fields or spin–orbit coupling. The free electrons' damping isn't calculated, but taken as 0.1 eV. The transitions between bands are smeared by 0.1 eV, and their lifetimes, which would smooth peaks and dips, are left out.", "A reflectance is a flat surface's at normal incidence, and the colour is that of its mirror reflection in daylight. They and ε are means over polarisations. The film is free-standing and has that mean ε, and the sunlight is AM1.5G. The sphere is far smaller than the wavelength, and a value for a range is a mean over photon energy. The dip is the lowest clear local minimum from 390 to 750 nm, and its place is only rough.", "These are the figures of the magnetic order that is given, and can change much with that order. The plasma energy and colour can be far off if the moments are false.", "The lowest plasmon is taken as the first energy at which ε₁ rises through zero with an ε₂ under 2, or under 5 if that zero is sharp. The strongest peak of energy loss can lie far higher. Over 8 eV ε₁ often grazes zero, so the plasmon can be many eV wide, and another zero could have counted. Its energy hasn't been tested against measurement."], "caution": "The crystal's structure or ground state is in some doubt; see the notes after the results.", "values": {"unscreened_plasma_energy_of_free_electrons_eV": 6.26, "least_unscreened_plasma_energy_over_polarisations_eV": 5.29, "polarisation_of_plasmon_and_onset": "across c", "lowest_plasmon_eV": 19.71, "interband_onset_eV": null, "reflectance_percent": {"450 nm": 43, "550 nm": 37, "633 nm": 32, "650 nm": 34}, "permittivity_at_633_nm": {"ε1": 1.6, "ε2": 7.0}, "dip_in_reflectance": {"wavelength_nm": 620, "reflectance_percent": 32}, "interband_ε2": {"0.5 eV": 41, "0.75 eV": 16, "1 eV": 9.0, "1.25 eV": 7.7, "1.5 eV": 6.3, "2 eV": 6.9, "3 eV": 12, "5 eV": 5.5}, "colour_CIELAB": {"L*": 67, "a*": -2, "b*": -8, "C*": 8}, "sunlight_absorbed_by_an_opaque_piece_percent": 40, "daylight_through_a_10_nm_film_percent": 41, "width_of_hyperbolic_range_eV": 0.0, "absorption_of_a_small_sphere_in_water_um2_per_um3": {"400 to 700 nm": 18, "700 to 1350 nm": 9.6}, "mean_interband_ε2_from_800_to_2500_nm": 13}, "structure": {"cell": {"a": 2.999, "c": 14.985}, "sites": [["Ru", "2g", 0, 0, 0.1997], ["Ru", "2g", 0, 0, 0.4001], ["Rh", "1a", 0, 0, 0], ["Ga", "1d", 0.5, 0.5, 0.5], ["Ga", "2h", 0.5, 0.5, 0.1024], ["Ga", "2h", 0.5, 0.5, 0.3003]], "relaxed_in": "r²SCAN", "starting_structure": "a calculated one from the Alexandria database"}, "ground_state": {"method": "r²SCAN", "program": "dft", "energy_above_hull_meV_per_atom": 8, "magnetic_order": "ferromagnetic", "kind_of_order_is_decided_in_this_method": false}, "notes_on_the_results": {"notes": ["The free electrons' plasma energy is 6.26 eV (6.7 across c and 5.3 along c). The plasmon is given for light polarised across c, where the crystal conducts best. That polarisation's ε₁ first rises through zero at 1.91 eV, but with an ε₂ of 7.3 that is too damped to count as a plasmon. The lowest zero that is sharp, or has little loss, is the plasmon at 19.71 eV.", "Up to 8 eV, the mean ε₂ of the transitions between bands has a local peak of 13 at 2.7 eV. For light polarised across c, the ε₂ of the transitions between bands is already over 1 at 0.3 eV, the lowest energy that is looked at, so no onset is given. A clear window, in which it stays under 1 just above the plasmon, is looked for only where the plasmon lies under 5 eV.", "At 633 nm, depending on the polarisation, it reflects 35% across c and 28% along c, a contrast of 6 points by the unrounded values.", "Between 0.5 and 5 eV, a small sphere of it in water absorbs with its most prominent peak at 4.95 eV, where its cross-section for each volume is 65 μm² per μm³ and ε is 0.04 + 5.7i. The sphere's plasmon needs ε₁ near −3.5 and a small ε₂.", "From 7.68 eV to 7.74 eV, ε₁ is negative for one polarisation and positive for another. But to count as hyperbolic it has to be larger in size than ε₂ in both, and no such range is 0.05 eV wide. Within that stretch it comes nearest at 7.74 eV, where ε is 0.02 + 10i across c and −0.02 + 10i along c.", "The remaining notes are on the crystal's structure and ground state.", "The magnetic order is undecided, since the lowest states are too close to rank with confidence. DFT often gives a metal weak moments that the real one lacks, so this one's may not be real."]}, "run_times": {"this_property": ["r²SCAN single point with independent-particle optics (10 atoms, 676 k-points, 338-point k-mesh for the optics, 143 bands, k·p interpolation between the k-points, spin-polarised): 3.5 min on 4 vCPUs (AMD EPYC)."]}}